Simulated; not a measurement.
{"formula": "VO(PO4)", "space_group": "Cc", "property": "elastic stiffness", "method": {"name": "r²SCAN, from the stresses under strains of about 1% with the atoms relaxed, at 0 K", "program": "dft", "known_error": "In our tests of r²SCAN on semiconductors and insulators without moments, the bulk modulus was typically 6% from the measured one (167 crystals), and the shear modulus 4%, mostly too high (57)."}, "notes": ["The constants are the independent ones, in Voigt's notation, with x along a and y in the plane of a and b.", "The first three moduli are a polycrystal's, as Hill's means of Reuss's and Voigt's bounds, and they give the sound speeds and the Debye temperature. The hydrostatic bulk modulus is a single crystal's, in the limit of zero pressure. The minimum conductivity is Cahill's estimate of what vibrations alone would carry in the same solid fully disordered, at high temperature, and isn't the crystal's.", "An elastically stable crystal can still have unstable vibrations.", "The remaining notes are on the crystal's structure and ground state.", "In our tests on thirteen oxides of pentavalent V, the gap in r²SCAN was from 13% narrower than the measured one to 30% wider, and more often wider."], "caution": "Some of these results are doubtful; see the notes after them.", "structure": {"cell": {"a": 7.241, "b": 6.946, "c": 7.253, "beta": 116.2}, "sites": [["V", "4a", 0, 0.2308, 0], ["P", "4a", 0.2084, 0.3753, 0.7094], ["O", "4a", 0.0482, 0.4936, 0.0433], ["O", "4a", 0.0989, 0.2445, 0.7983], ["O", "4a", 0.1932, 0.1548, 0.1932], ["O", "4a", 0.3059, 0.2461, 0.6056], ["O", "4a", 0.3739, 0.4956, 0.8789]], "relaxed_in": "r²SCAN", "starting_structure": "a calculated one from the Materials Project"}, "values": {"bulk_modulus_GPa": 57.7, "shear_modulus_GPa": 42.3, "young_modulus_GPa": 102, "poisson_ratio": 0.21, "elastically_stable": true, "elastic_constants_GPa": {"C11": 229, "C12": 60.4, "C13": 58.7, "C22": 80.5, "C23": 10.3, "C33": 94.4, "C44": 24.8, "C55": 62.9, "C66": 68.9, "C15": -57.6, "C25": -4.0, "C35": -37.9, "C46": -8.1}, "density_g_per_cm3": 3.29, "hydrostatic_bulk_modulus_GPa": 41.7, "bulk_modulus_bounds_GPa": [41.7, 73.7], "shear_modulus_bounds_GPa": [35.1, 49.6], "universal_anisotropy_index": 2.8, "bulk_over_shear_modulus": 1.36, "young_moduli_along_x_y_z_GPa": [132, 62.0, 68.3], "linear_compressibilities_along_x_y_z_per_TPa": [0.44, 10.9, 12.6], "longitudinal_sound_speed_km_per_s": 5.89, "transverse_sound_speed_km_per_s": 3.59, "mean_sound_speed_km_per_s": 3.97, "debye_temperature_K": 520, "minimum_lattice_thermal_conductivity_W_per_m_K": 1.4}, "ground_state": {"method": "r²SCAN", "program": "dft", "energy_above_hull_meV_per_atom": 0, "magnetic_order": "none"}, "notes_on_the_results": {"notes": ["The crystal is so anisotropic that its polycrystal's moduli are only a rough guide."]}, "run_times": {"this_property": ["r²SCAN relaxation in a fixed cell for the elastic constants, 9 runs (14 atoms, 128 k-points): from 10 s (2 steps) to 40 s (7 steps) on 16 vCPUs, summing to 3.5 min."]}}